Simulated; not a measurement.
{"formula": "C12H18N4NiO3", "space_group": "P-1", "property": "Bader charges", "method": {"name": "r²SCAN+rVV10, with Bader's analysis of the density", "program": "our DFT code", "known_error": "In our tests on over 100 crystals, our DFT code's and VASP's mean charges of an element differed by 0.01 e in the median, and by about 0.3 e at most, in perchlorates, where our DFT code's match a calculation with all the electrons."}, "notes": ["Sites are numbered by element in the order of the structure's list, and are given only where an element's atoms differ by 0.05 e or more.", "A Bader charge is not an oxidation state: in a salt it's usually smaller, and in an alloy it also counts how the atoms share the space.", "Our own script averages the atoms' charges, and gives any maximum of the density on a bond between two like atoms of a non-metal or metalloid to those atoms."], "caution": "The crystal's structure or ground state is in some doubt; see the notes after the results.", "values": {"mean_charges_e": {"N": -1.24, "H": 0.12, "Ni": 0.96, "C": 0.47, "O": -1.25}, "charges_of_unlike_sites_e": {"H1": 0.07, "H2": 0.01, "H3": 0.05, "H4": 0.02, "H5": 0.05, "H6": 0.06, "H7": 0.08, "H8": 0.07, "H9": 0.07, "H10": 0.04, "H11": 0.01, "H12": 0.09, "H13": 0.05, "H14": 0.61, "H15": 0.62, "H16": 0.08, "H17": 0.06, "H18": 0.04, "C1": -0.01, "C2": 0.29, "C3": 0.3, "C4": -0.01, "C5": 0.0, "C6": 0.65, "C7": 0.01, "C8": 0.66, "C9": 1.54, "C10": 1.54, "C11": 0.36, "C12": 0.36}, "mean_basin_volumes_Å3": {"N": 11.5, "H": 5.5, "Ni": 12.0, "C": 7.6, "O": 17.9}}, "structure": {"cell": {"a": 7.824, "b": 9.673, "c": 9.629, "alpha": 112.76, "beta": 102.94, "gamma": 104.8}, "sites": [["N", "2i", 0.1612, 0.0197, 0.362], ["N", "2i", 0.2045, 0.7273, 0.1354], ["N", "2i", 0.2911, 0.9422, 0.5691], ["N", "2i", 0.3223, 0.6994, 0.3809], ["H", "2i", 0.0611, 0.0183, 0.8334], ["H", "2i", 0.0502, 0.753, 0.6826], ["H", "2i", 0.0064, 0.7476, 0.9645], ["H", "2i", 0.0252, 0.5166, 0.7665], ["H", "2i", 0.0597, 0.2845, 0.5855], ["H", "2i", 0.1848, 0.3313, 0.3312], ["H", "2i", 0.168, 0.071, 0.1699], ["H", "2i", 0.1868, 0.3917, 0.8911], ["H", "2i", 0.2463, 0.8641, 0.014], ["H", "2i", 0.2512, 0.6443, 0.7951], ["H", "2i", 0.2301, 0.6189, 0.534], ["H", "2i", 0.2933, 0.3822, 0.6041], ["H", "2i", 0.3503, 0.8833, 0.7613], ["H", "2i", 0.3798, 0.2735, 0.1235], ["H", "2i", 0.377, 0.1599, 0.9598], ["H", "2i", 0.4054, 0.5421, 0.9464], ["H", "2i", 0.4747, 0.669, 0.5723], ["H", "2i", 0.4556, 0.0465, 0.2888], ["Ni", "2i", 0.2336, 0.8464, 0.351], ["C", "2i", 0.0895, 0.2416, 0.3496], ["C", "2i", 0.0824, 0.0705, 0.2454], ["C", "2i", 0.1494, 0.7464, 0.9898], ["C", "2i", 0.1637, 0.2736, 0.5262], ["C", "2i", 0.165, 0.6023, 0.856], ["C", "2i", 0.2017, 0.1268, 0.5084], ["C", "2i", 0.2606, 0.5229, 0.9441], ["C", "2i", 0.2647, 0.6107, 0.11], ["C", "2i", 0.2846, 0.0883, 0.6374], ["C", "2i", 0.3313, 0.5849, 0.2531], ["C", "2i", 0.3568, 0.7053, 0.5389], ["C", "2i", 0.3928, 0.8784, 0.6594], ["O", "2i", 0.3389, 0.1851, 0.7838], ["O", "2i", 0.3842, 0.1675, 0.0652], ["O", "2i", 0.383, 0.4718, 0.2473]], "relaxed_in": "r²SCAN+rVV10", "starting_structure": "a measured one from the Crystallography Open Database"}, "ground_state": {"method": "r²SCAN+rVV10", "program": "our DFT code", "energy_above_hull_meV_per_atom": 150, "magnetic_order": "none"}, "notes_on_the_results": {"notes": ["The remaining notes are on the crystal's structure and ground state.", "Its volume ends 9% smaller and its cell's a ends 7% shorter than in the measured structure from which it began. The calculation leaves out thermal and zero-point expansion.", "In our tests on crystals of molecules, so narrow a gap in r²SCAN+rVV10 was typically 40 to 50% narrower than HSE06's."]}, "run_times": {"this_property": ["Our DFT code, r²SCAN+rVV10 single point with Bader charges (76 atoms, 80 k-points): 1.8 min on 16 vCPUs (Intel Xeon)."]}}